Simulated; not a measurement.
{"property": "hyperfine couplings of a paramagnetic defect, as ESR and ENDOR would see them", "host": "bixbyite In₂O₃", "formula": "In2O3", "defect": "Al on a site of In next to Zn on a site of In", "symbol": "Al_In–Zn_In", "charge": 0, "spin_S": "1/2", "lies_on": "site 1 of In's 2 kinds (6 O at a mean 2.18 Å in the crystal) and site 2 of In's 2 kinds (6 O at a mean 2.19 Å in the crystal)", "method": "Every coupling is calculated by DFT, and not measured, in the plane-wave PAW program VASP 6.6.1 (a patched build), with the tensors as in Szász, Hornos, Marsman and Gali (Phys. Rev. B 88, 075202). Each is under its method's name: the screened hybrid HSE06; DD-PBE0, an unscreened hybrid with a share of 1/ε∞ = 0.232 of exact exchange (with ε∞ from r²SCAN in our DFT code); the meta-GGA r²SCAN; or the GGA PBEsol. With less exact exchange a trapped carrier tends to spread further. The cell has 160 sites, on r²SCAN's lattice from our DFT code, with the Γ point alone, a cutoff of 400 eV and the PAW files Al_GW, In_d, O and Zn_GW. The starting structure and the spin came from an earlier search over sites, shapes and spins, in r²SCAN and HSE06 in our DFT code. HSE06 relaxed it at that spin, aiming at forces under 0.05 eV/Å. Each method was then made self-consistent at that one structure and spin, from HSE06's orbitals. The contact term includes VASP's perturbative term for the core's polarisation at O, which VASP finds with a GGA's potential in every method. It leaves out the frozen core's polarisation at Al, In and Zn. The calculation is scalar-relativistic, with no spin–orbit coupling, and so has no g shift and no orbital term. It has no vibrations either. Nuclear spins, moments and abundances are from EasySpin's table, after Stone (IAEA INDC(NDS)-0658 and 0650). For Zn the quadrupole moment is from Stone's later table (INDC(NDS)-0833).", "lab_check": "For nuclei other than transition-metal guests' own, the method passed its check against 73 measured couplings of 45 centres: HSE06's median error in a coupling's size was 7%, with 65 within 30%. DD-PBE0's was 7%, r²SCAN's 10% and PBEsol's 19%. HSE06's median error in 16 measured quadrupole couplings' sizes was 8%, and 58 of 71 centres had the point group of their source's model. Signs weren't checked, and many of the measured values were read from abstracts or from others' tables. Another 8 measured centres have no finished calculation.", "known_error": "In tests in HSE06 on a few centres, the largest coupling of the atom with the most spin changed by up to 7% in a cell twice as large (5 centres, in SiC, AlN, Si₃N₄ and HfO₂), by up to 3% with a higher cutoff and finer grids (9 centres), and by under 1% when relaxed further (10). In the first two of those tests, weaker couplings changed by up to 11% and 6%. All of those were at the Γ point. For five more centres in smaller cells of InGaZnO₄, In₂O₃ and ZnO, three of them at a mean-value point, the higher cutoff and finer grids changed none by over 4%. In narrower gaps the spin reaches further, and the errors are larger: for Se⁺ in Si, in PBEsol, 512 sites on a mesh changed the nearest Si's coupling by about 20%, and a weaker one by over a factor of two. Each PAW file was tested on a few small radicals or free ions, against all-electron X2C in PySCF in the same functional, with the coupling's operator by our own code. Each isotope below has VASP's error in a for the worst test with s-like spin, and for the worst with pure p or d spin, whose a comes from polarisation alone, where there was such a test. Those errors are percentages of the all-electron HSE06 value, and a positive one lies on the side away from zero. With p or d spin, much of r²SCAN's and PBEsol's difference from HSE06 in a is this error in the core's treatment, so b and the atoms' spins compare the functionals more fairly. The field gradients weren't tested in that way. Quadrupole couplings of B, Zn, Ga, Ge and In may be somewhat off. Searching 61 defects again, with three times the random moves, found a lower state at 7 of their 183 stable charges (4%).", "definitions": "Couplings are for H = S·A·I, with the state's whole spin S, and include the sign of the isotope's magnetic moment. The isotropic part a is the contact term. The axial part b is half of the dipolar principal value of largest size, so an axial tensor has a + 2b along its axis and a − b across it. At g = 2, 28.0 MHz splits a line by 1 mT. Vzz is the electric field gradient's principal value of largest size, and η is |Vxx − Vyy|/|Vzz|. In the methods other than HSE06, b and Vzz are from the principal values whose axes lie nearest to HSE06's. An atom's spin is the net spin, in electrons, of all the space that is nearer to it than to any other atom, so a vacancy's is shared among its neighbours. The parts by angular momentum are those within its PAW sphere, which misses much of a diffuse orbital and can take in some of a neighbour's. Places are in Å from the defect's middle. They and the axes are in the Cartesian frame of the primitive cell below. A small v is a vacancy.", "notes": ["The search met a lower state, at this charge or another, in which the host had rearranged further or another defect had formed. That state wasn't taken as a start.", "The quadrupole coupling of Al may be somewhat too small, through its PAW file."], "structure_in_HSE06": {"in_words": "One Al lies on a 6-fold site of In, with 6 O at 1.91 to 2.02 Å. One Zn lies on a 6-fold site of In, with 5 O at 2.01 to 2.39 Å. Those two atoms are 3.60 Å apart.", "atoms_as_element_x_y_z_spin": ["Al -1.18 0.00 1.36 -0.01", "Zn 1.18 0.00 -1.36 0.00", "O 0.12 1.10 0.49 0.11", "O -1.97 1.25 2.58 0.00", "O -2.44 -1.32 2.14 0.02", "O -0.49 -1.41 0.13 0.81", "O -2.44 0.76 0.01 0.00", "O 2.64 0.92 -2.38 0.00", "O 0.14 -0.89 2.61 0.00", "O 2.47 -1.01 -0.16 0.01", "O -0.12 1.33 -2.40 0.00", "O 0.30 -1.41 -2.71 0.01"]}, "spin_on_all_atoms_by_element": {"HSE06": {"Al": -0.01, "In": -0.02, "O": 1.03, "Zn": 0.0}, "DD-PBE0": {"Al": -0.01, "In": -0.01, "O": 1.03, "Zn": 0.0}, "r²SCAN": {"Al": -0.01, "In": -0.02, "O": 1.02, "Zn": 0.01}, "PBEsol": {"Al": -0.01, "In": -0.01, "O": 1.0, "Zn": 0.01}}, "isotopes": {"²⁷Al": {"I": "5/2", "γ/2π_MHz/T": 11.103, "Q_barn": 0.1466, "natural_abundance_percent": 100.0, "tests_on_radicals": {"with s-like spin": {"all_electron_a_in_HSE06_MHz": 640, "VASP's_error_percent": {"HSE06": -1, "r²SCAN": -5, "PBEsol": 0}}, "with pure p spin": {"all_electron_a_in_HSE06_MHz": -118, "VASP's_error_percent": {"HSE06": 4, "r²SCAN": 11, "PBEsol": -4}}, "VASP's_error_in_b_in_HSE06_percent": 0}}, "⁶⁷Zn": {"I": "5/2", "γ/2π_MHz/T": 2.669, "Q_barn": 0.122, "natural_abundance_percent": 4.1, "tests_on_radicals": {"with s-like spin": {"all_electron_a_in_HSE06_MHz": 577, "VASP's_error_percent": {"HSE06": -2, "r²SCAN": -1, "PBEsol": 0}}, "VASP's_error_in_b_in_HSE06_percent": 3}}, "¹⁷O": {"I": "5/2", "γ/2π_MHz/T": -5.774, "Q_barn": -0.0256, "natural_abundance_percent": 0.038, "tests_on_radicals": {"with s-like spin": {"all_electron_a_in_HSE06_MHz": -275, "VASP's_error_percent": {"HSE06": 3, "r²SCAN": 15, "PBEsol": 6}}, "with pure p spin": {"all_electron_a_in_HSE06_MHz": -58.8, "VASP's_error_percent": {"HSE06": 5, "r²SCAN": 69, "PBEsol": 19}}, "VASP's_error_in_b_in_HSE06_percent": 2}}, "¹¹⁵In": {"I": "9/2", "γ/2π_MHz/T": 9.386, "Q_barn": 0.77, "natural_abundance_percent": 95.71, "tests_on_radicals": {"with s-like spin": {"all_electron_a_in_HSE06_MHz": 3007, "VASP's_error_percent": {"HSE06": -3, "r²SCAN": 0, "PBEsol": 1}}, "with pure p spin": {"all_electron_a_in_HSE06_MHz": -489, "VASP's_error_percent": {"HSE06": -3, "r²SCAN": 2, "PBEsol": -2}}, "VASP's_error_in_b_in_HSE06_percent": 0}}}, "about_the_shells": "No symmetry was imposed on the runs. The approximate point group has those of the crystal's operations that keep the nearby atoms within 0.07 Å (0.2 Å in a flexible network, if its bonds match), and the main spins and their couplings within 15%, in HSE06 or on a mesh if one was run. Spins and tensors are averaged over it, since the supercell and its k-point often have less symmetry than the defect. Where they split like nuclei by more than that, the group found is too low. A shell is the nuclei of one element that lie about as far from the defect's middle and whose principal values match within about 5% of the largest, by symmetry or by chance. Its values are their mean, and its place, neighbours and axis are those of one of them. Only the defect's own atoms, those with the most spin and the most strongly coupled are given, and none that lies nearly as close to the defect's image in the next cell. The values are for one frozen structure, whose spin can be gathered on fewer atoms than ESR finds. A real centre that hops or tunnels between like distortions shows their average, and one on another of the host's sites may differ.", "approximate_point_group": "C1", "shells": [{"nucleus": "²⁷Al", "count": 1, "role": "the defect's own", "place_Å": "-1.18 0.00 1.36", "from_the_nearest_atom_with_the_most_spin_Å": 1.99, "neighbours": "6 O at 1.91 to 2.02 Å", "spin_on_each_atom": {"HSE06": -0.009, "DD-PBE0": -0.009, "r²SCAN": -0.009, "PBEsol": -0.007}, "spin_in_its_sphere_in_HSE06": {"s": -0.002, "p": -0.004, "d": -0.002}, "isotropic_a_MHz": {"HSE06": -19.3, "DD-PBE0": -19.2, "r²SCAN": -18.8, "PBEsol": -17.5}, "axial_b_MHz": {"HSE06": 0.88, "DD-PBE0": 0.87, "r²SCAN": 0.67, "PBEsol": 0.56}, "principal_values_in_HSE06_MHz": [-20.3, -20.1, -17.6], "axis_of_b_in_HSE06": "-0.39 0.71 0.59", "quadrupole_coupling_eQVzz/h_MHz": {"HSE06": 4.47, "DD-PBE0": 4.45, "r²SCAN": 4.25, "PBEsol": 4.41}, "η_in_HSE06": 0.84}, {"nucleus": "⁶⁷Zn", "count": 1, "role": "the defect's own", "place_Å": "1.18 0.00 -1.36", "from_the_nearest_atom_with_the_most_spin_Å": 2.65, "neighbours": "4 O at 2.01 to 2.14 Å", "spin_on_each_atom": {"HSE06": -0.001, "DD-PBE0": -0.001, "r²SCAN": 0.006, "PBEsol": 0.014}, "spin_in_its_sphere_in_HSE06": {"s": -0.004, "p": -0.004, "d": 0.009}, "isotropic_a_MHz": {"HSE06": -16.6, "DD-PBE0": -16.5, "r²SCAN": -17.0, "PBEsol": -11.6}, "axial_b_MHz": {"HSE06": 1.03, "DD-PBE0": 1.07, "r²SCAN": 1.75, "PBEsol": 2.28}, "principal_values_in_HSE06_MHz": [-18.0, -17.4, -14.6], "axis_of_b_in_HSE06": "0.66 0.64 -0.39", "quadrupole_coupling_eQVzz/h_MHz": {"HSE06": -15.8, "DD-PBE0": -15.8, "r²SCAN": -16.2, "PBEsol": -16.8}, "η_in_HSE06": 0.84}, {"nucleus": "¹⁷O", "count": 1, "role": "the one with the most spin in HSE06", "place_Å": "-0.49 -1.41 0.13", "neighbours": "1 Al at 1.99 Å and 2 In at 2.24 to 2.35 Å", "spin_on_each_atom": {"HSE06": 0.809, "DD-PBE0": 0.801, "r²SCAN": 0.704, "PBEsol": 0.568}, "spin_in_its_sphere_in_HSE06": {"s": 0.012, "p": 0.657}, "isotropic_a_MHz": {"HSE06": -49.1, "DD-PBE0": -47.2, "r²SCAN": -88.7, "PBEsol": -24.4}, "core's_part_of_a_in_HSE06_MHz": 105, "axial_b_MHz": {"HSE06": -121, "DD-PBE0": -120, "r²SCAN": -107, "PBEsol": -83.9}, "principal_values_in_HSE06_MHz": [-291, 72.3, 71.3], "axis_of_b_in_HSE06": "0.54 0.73 -0.42", "quadrupole_coupling_eQVzz/h_MHz": {"HSE06": -13.0, "DD-PBE0": -12.8, "r²SCAN": -10.8, "PBEsol": -7.68}, "η_in_HSE06": 0.13}, {"nucleus": "¹¹⁵In", "count": 1, "place_Å": "-1.16 -2.59 -1.66", "from_the_nearest_atom_with_the_most_spin_Å": 2.24, "neighbours": "6 O at 2.12 to 2.24 Å", "spin_on_each_atom": {"HSE06": -0.007, "DD-PBE0": -0.007, "r²SCAN": -0.007, "PBEsol": -0.006}, "spin_in_its_sphere_in_HSE06": {"s": -0.004, "p": -0.005}, "isotropic_a_MHz": {"HSE06": -96.2, "DD-PBE0": -95.0, "r²SCAN": -99.4, "PBEsol": -92.9}, "axial_b_MHz": {"HSE06": -2.57, "DD-PBE0": -2.56, "r²SCAN": -2.75, "PBEsol": -2.12}, "principal_values_in_HSE06_MHz": [-101, -94.1, -93.1], "axis_of_b_in_HSE06": "0.07 0.17 0.98", "quadrupole_coupling_eQVzz/h_MHz": {"HSE06": -162, "DD-PBE0": -161, "r²SCAN": -148, "PBEsol": -141}, "η_in_HSE06": 0.33}, {"nucleus": "¹⁷O", "count": 1, "place_Å": "0.12 1.10 0.49", "from_the_nearest_atom_with_the_most_spin_Å": 2.61, "neighbours": "1 Al at 1.91 Å and 2 In at 2.21 to 2.23 Å", "spin_on_each_atom": {"HSE06": 0.107, "DD-PBE0": 0.111, "r²SCAN": 0.134, "PBEsol": 0.152}, "spin_in_its_sphere_in_HSE06": {"s": 0.003, "p": 0.096}, "isotropic_a_MHz": {"HSE06": -18.2, "DD-PBE0": -17.6, "r²SCAN": -23.0, "PBEsol": -11.1}, "core's_part_of_a_in_HSE06_MHz": 15.5, "axial_b_MHz": {"HSE06": -18.0, "DD-PBE0": -18.5, "r²SCAN": -21.7, "PBEsol": -23.3}, "principal_values_in_HSE06_MHz": [-54.1, -0.24, -0.14], "axis_of_b_in_HSE06": "-0.10 0.92 0.38", "quadrupole_coupling_eQVzz/h_MHz": {"HSE06": -2.68, "DD-PBE0": -2.72, "r²SCAN": -2.88, "PBEsol": -3.0}, "η_in_HSE06": 0.41}, {"nucleus": "¹¹⁵In", "count": 1, "place_Å": "1.40 -2.19 1.29", "from_the_nearest_atom_with_the_most_spin_Å": 2.35, "neighbours": "6 O at 2.13 to 2.35 Å", "spin_on_each_atom": {"HSE06": -0.005, "DD-PBE0": -0.005, "r²SCAN": -0.005, "PBEsol": -0.004}, "spin_in_its_sphere_in_HSE06": {"s": -0.002, "p": -0.004, "d": -0.001}, "isotropic_a_MHz": {"HSE06": -39.7, "DD-PBE0": -38.9, "r²SCAN": -40.4, "PBEsol": -45.6}, "axial_b_MHz": {"HSE06": -2.16, "DD-PBE0": -2.12, "r²SCAN": -2.21, "PBEsol": -1.92}, "principal_values_in_HSE06_MHz": [-44.0, -38.3, -36.8], "axis_of_b_in_HSE06": "0.73 -0.20 0.65", "quadrupole_coupling_eQVzz/h_MHz": {"HSE06": 193, "DD-PBE0": 192, "r²SCAN": 175, "PBEsol": 163}, "η_in_HSE06": 0.83}, {"nucleus": "¹¹⁵In", "count": 1, "place_Å": "1.36 2.74 1.28", "from_the_nearest_atom_with_the_most_spin_Å": 4.69, "neighbours": "6 O at 2.11 to 2.28 Å", "spin_on_each_atom": {"HSE06": 0.001, "DD-PBE0": 0.001, "r²SCAN": 0.001, "PBEsol": 0.002}, "spin_in_its_sphere_in_HSE06": {"s": -0.001, "p": 0.001, "d": 0.002}, "isotropic_a_MHz": {"HSE06": -36.2, "DD-PBE0": -35.8, "r²SCAN": -49.6, "PBEsol": -44.2}, "axial_b_MHz": {"HSE06": 2.34, "DD-PBE0": 2.44, "r²SCAN": 2.6, "PBEsol": 2.75}, "principal_values_in_HSE06_MHz": [-38.9, -38.1, -31.5], "axis_of_b_in_HSE06": "0.61 0.74 0.28", "quadrupole_coupling_eQVzz/h_MHz": {"HSE06": -162, "DD-PBE0": -161, "r²SCAN": -155, "PBEsol": -154}, "η_in_HSE06": 0.61}, {"nucleus": "¹¹⁵In", "count": 1, "place_Å": "-3.32 -5.14 -1.26", "from_the_nearest_atom_with_the_most_spin_Å": 4.89, "neighbours": "6 O at 2.13 to 2.27 Å", "spin_on_each_atom": {"HSE06": 0.0, "DD-PBE0": 0.0, "r²SCAN": 0.0, "PBEsol": 0.001}, "spin_in_its_sphere_in_HSE06": {"s": -0.001, "d": 0.001}, "isotropic_a_MHz": {"HSE06": -23.1, "DD-PBE0": -23.1, "r²SCAN": -32.7, "PBEsol": -33.3}, "axial_b_MHz": {"HSE06": 0.89, "DD-PBE0": 0.94, "r²SCAN": 1.23, "PBEsol": 1.67}, "principal_values_in_HSE06_MHz": [-24.1, -23.9, -21.3], "axis_of_b_in_HSE06": "0.61 0.60 0.52", "quadrupole_coupling_eQVzz/h_MHz": {"HSE06": -96.7, "DD-PBE0": -96.5, "r²SCAN": -91.9, "PBEsol": -93.6}, "η_in_HSE06": 1.0}], "agreement_between_methods": {"about": "Each is against HSE06. The overlap is 1 − Σ|s − s′|/Σ(|s| + |s′|) over all atoms, and is 1 where their spins are the same. The counts and the mean are over the shells above that have a principal value of 5 MHz or more in HSE06, and the mean is of the changes' sizes, in the principal value whose axis lies nearest to that of HSE06's largest. DD-PBE0 has nearly HSE06's share of exact exchange in this host, so their agreement is little test.", "DD-PBE0": {"overlap_of_the_atoms'_spins": 0.99, "shells_with_the_same_sign_of_a": "8 of 8", "same_strongest_shell": true, "mean_change_in_the_largest_principal_value_percent": 1}, "r²SCAN": {"overlap_of_the_atoms'_spins": 0.9, "shells_with_the_same_sign_of_a": "8 of 8", "same_strongest_shell": true, "mean_change_in_the_largest_principal_value_percent": 15}, "PBEsol": {"overlap_of_the_atoms'_spins": 0.77, "shells_with_the_same_sign_of_a": "8 of 8", "same_strongest_shell": true, "mean_change_in_the_largest_principal_value_percent": 20}}, "host_crystal": {"space_group": "Ia-3", "primitive_cell_Å": ["5.0785 5.0785 5.0785", "5.0785 -5.0785 -5.0785", "-5.0785 5.0785 -5.0785"], "supercell_matrix": [[-1, 1, 0], [-1, -1, -2], [-1, -2, -1]], "nearest_image_Å": 14.4}, "run_times": ["a rough start in PBEsol or PBEsol+U, an HSE06 relaxation, and the couplings in HSE06 and then in the three other methods, in VASP (160 atoms): 7,526 s on 32 vCPUs (AMD EPYC)."]}